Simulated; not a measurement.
{"formula": "CeScO3", "space_group": "Pnma", "property": "magnetic ground state among collinear orders", "method": {"name": "r²SCAN+U (U = 1 eV on Ce)", "program": "dft", "known_error": "On oxides and halides of Ce and uranium we have tested it on only two measured magnets, which are too few to give its error."}, "notes": ["The moments are spins alone, and a site's is that within a sphere whose radius is about 0.4 of its atom's shortest bond.", "The electrons with a U may settle in several states, and this is the lowest that a search found in this cell. The moment on Ce is the spin alone, without the orbital moment, which opposes the spin and is usually larger.", "In our tests on UO₂, CeO₂ and CeF₃, the gap in r²SCAN+U was about 1 to 3 eV too narrow (against the measured gaps in Chen and Kaltsoyannis, J. Phys. Chem. C 126, 11426, 2022; Lukens et al., Chemical Science, 2023; and Itoh et al., Journal of Luminescence, 2009)."], "caution": "Some of these results are doubtful; see the notes after them.", "structure": {"cell": {"a": 5.808, "b": 8.049, "c": 5.626}, "sites": [["Ce", "4c", 0.0527, 0.25, 0.4877], ["Sc", "4a", 0, 0, 0], ["O", "4c", 0.4623, 0.25, 0.6045], ["O", "8d", 0.201, 0.5546, 0.6999]], "relaxed_in": "r²SCAN+U (U = 1 eV on Ce)", "starting_structure": "a calculated one from the Materials Project"}, "values": {"magnetic_order": "antiferromagnetic", "kind_of_order_is_decided_in_this_method": false, "net_moment_μB_per_formula_unit": 0.0, "site_moments_μB": {"Ce": [0.93, -0.93]}, "list_of_orders": [{"order": "the ground state's order (spins opposed in all of the Ce–Ce pairs at 3.95 Å, all at 4.07 Å, all at 4.14 Å and none at 5.42 Å)", "energy_meV_per_magnetic_atom": -0.7}, {"order": "spins opposed in all of the Ce–Ce pairs at 3.95 Å, half at 4.07 Å, all at 4.14 Å and half at 5.42 Å", "energy_meV_per_magnetic_atom": -0.7}, {"order": "spins opposed in all of the Ce–Ce pairs at 3.95 Å, none at 4.07 Å, all at 4.14 Å and all at 5.42 Å", "energy_meV_per_magnetic_atom": -0.7}, {"order": "spins opposed in all of the Ce–Ce pairs at 3.95 Å, half at 4.07 Å, none at 4.14 Å and half at 5.42 Å", "energy_meV_per_magnetic_atom": -0.7}, {"order": "parallel spins", "energy_meV_per_magnetic_atom": 0}]}, "ground_state": {"method": "r²SCAN+U", "program": "dft", "energy_above_hull_meV_per_atom": 0}, "notes_on_the_results": {"notes": ["By their coarse meshes of k-points, the list's energies can be several meV off.", "The lowest orders that were compared lie within 1 meV per magnetic atom of each other, so in this method the crystal would order only below about 10 K, if at all, unless other pairs of spins couple more strongly.", "Learned potentials relaxed some other structures of this formula and put them higher, and DFT didn't calculate them, so one may still be lower.", "The magnetic order is undecided, since the lowest states are too close to rank with confidence. One of them has a net moment of 0.5 μB per formula unit, and the values are for another. Spins are opposed in all of the Ce–Ce pairs at 3.95 Å and in all at 4.07 Å. The spins form alternating (110) layers, 2.4 Å apart. The pairs that O bridges at over 140° are Ce–O–Ce at 5.42 Å (157°), all parallel.", "This is the lowest state found from 15 collinear starts. The list's distances and energies, per Ce, are from rougher runs with fewer k-points, on the structure relaxed from parallel spins. With the full k-points, and relaxed only where that promised a gain, this state lies 0.7 meV per Ce below parallel spins. Relaxing this order promised next to no gain, so its structure is the one to which the parallel start relaxed. The gap depends on the order: in r²SCAN+U and on the same k-points, another state, with a net moment of 0.5 μB per formula unit, has a gap that is 0.16 eV narrower. The list leaves out further states, from −0.5 up."]}}